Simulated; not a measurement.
{"formula": "KYZnTe3", "space_group": "Cmcm", "property": "spin–orbit splittings at the band edges", "method": {"name": "r²SCAN with spin–orbit coupling", "program": "dft", "known_error": "In our tests on 11 semiconductors with no atom heavier than tellurium, r²SCAN's split-off energies were typically 5% under the measured ones (in Carrier and Wei, arXiv:cond-mat/0403409), while its gaps are usually too narrow, and its spin splittings have had only one test against measurement (Sakano et al., arXiv:1205.3005)."}, "notes": ["The bands, and so the gap, were made self-consistent with spin–orbit coupling, with no atom moved.", "The crystal has an inversion, which with time reversal keeps every level twofold, so no band's spins are split.", "Coordinates of k are in the reciprocal axes of the conventional cell.", "The remaining notes are on the crystal's structure and ground state.", "The gap in r²SCAN+rVV10 is typically 20 to 30% too narrow, by our tests.", "With spin–orbit coupling a gap in r²SCAN+rVV10 is usually too narrow, so it needn't be nearer the real one than the gap without."], "caution": "Some of these results are doubtful; see the notes after them.", "structure": {"cell": {"a": 4.357, "b": 15.396, "c": 11.595}, "sites": [["K", "4c", 0, 0.2489, 0.25], ["Y", "4a", 0, 0, 0], ["Zn", "4c", 0, 0.5368, 0.25], ["Te", "4c", 0, 0.9297, 0.25], ["Te", "8f", 0, 0.3671, 0.5621]], "relaxed_in": "r²SCAN+rVV10", "starting_structure": "a calculated one from the Alexandria database"}, "values": {"r²SCAN_gap_without_the_coupling_eV": 1.72, "r²SCAN_gap_with_the_coupling_eV": 1.51, "valence_top_at": "Γ", "conduction_bottom_at": "zone-boundary point k = (0, 1, 0)", "valence_spin_splitting_meV": 0, "valence_spin_splitting_coefficient_α_eV_Å": 0, "conduction_spin_splitting_meV": 0, "conduction_spin_splitting_coefficient_α_eV_Å": 0}, "ground_state": {"method": "r²SCAN+rVV10", "program": "dft", "energy_above_hull_meV_per_atom": 15, "magnetic_order": "none"}, "notes_on_the_results": {"notes": ["Without the coupling, the valence edge at Γ has three levels within 258 meV. With it, the second pair of levels there lies 192 meV lower than the first, and the third 367 meV lower. The closest fit to one threefold level has a split-off energy of 207 meV. That doesn't count as a value, since without the coupling another level lies only 47 meV beyond them, and may be among those pairs.", "Without the coupling, the conduction edge isn't a threefold level that lies clear of the other bands, so it gets no split-off energy."]}, "run_times": {"this_property": ["r²SCAN single point, 2 runs (12 atoms): 9 s (24 k-points) and 24 s (120 k-points) on 4 vCPUs (Intel Xeon).", "r²SCAN single point with band energies (12 atoms, 24 k-points, bands at 49 k-points): 7 s on 16 vCPUs (Intel Xeon).", "r²SCAN single point with band energies (12 atoms, 24 k-points, bands at 8 k-points): 13 s on 4 vCPUs (Intel Xeon).", "r²SCAN+SOC single point with band energies (12 atoms, 24 k-points, with a search for the band edges over many further k-points): 21 s on 16 vCPUs (Intel Xeon).", "Together these used 11 vCPU-minutes."]}}